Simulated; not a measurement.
{"formula": "Ga4GeSb2Te", "space_group": "I-42m", "property": "electronic permittivity and Born charges", "method": {"name": "HSE06 perturbation theory, with the ions held, on the structure from r²SCAN+rVV10", "program": "dft", "known_error": "In our tests of HSE06 on 19 crystals without moments, the electronic permittivity was typically 2% from the measured one, and at worst 35% too low."}, "notes": ["The structure's stability wasn't tested in HSE06.", "The remaining notes are on the crystal's structure and ground state.", "The ground state's two gaps alone don't show whether spin–orbit coupling has inverted the bands.", "Without spin–orbit coupling, a narrow gap in r²SCAN+rVV10 of a compound of Sb, Te, Hg or Tl can be too wide as well as too narrow.", "With spin–orbit coupling a gap in r²SCAN+rVV10 is usually too narrow, unless the bands are inverted, so it needn't be nearer the real one than the gap without."], "caution": "Some of these results are doubtful; see the notes after them.", "values": {"electronic_permittivity": null, "refractive_index": null, "principal_refractive_indices": null, "birefringence": null, "reflectance_below_the_gap": null, "electronic_polarisability_Å3_per_formula_unit": null, "electronic_permittivity_tensor": null, "born_charges_e": null}, "structure": {"cell": {"a": 6.023, "c": 12.047}, "sites": [["Ga", "8i", 0.228, 0.228, 0.1222], ["Ge", "2a", 0, 0, 0], ["Sb", "4d", 0, 0.5, 0.25], ["Te", "2b", 0, 0, 0.5]], "relaxed_in": "r²SCAN+rVV10", "starting_structure": "a calculated one, made by putting other elements into a structure from the Materials Project or the Crystallography Open Database and relaxing it with the learned potential PET-OMat"}, "ground_state": {"method": "r²SCAN+rVV10", "program": "dft", "energy_above_hull_meV_per_atom": 5, "magnetic_order": "none"}, "notes_on_the_results": {"notes": ["The numbers that follow are only as calculated, and are too unsure to count as results. The response to a field didn't converge with the k-points of our usual mesh, and no finer one was run.", "Electronic permittivity ε∞, with the ions held: 11.90 in the plane of a and b and 11.86 along c, with a mean of 11.89. Well below the gap and above the vibrations, the mean gives a refractive index of 3.448, and the birefringence is 0.006, with the lower index for a field along c.", "Born charges in e, as means over directions: Ga +1.88 (principal values +1.59, +1.95 and +2.11), Ge −0.98 (principal values −1.13, −1.13 and −0.66), Sb −1.84, Te −2.88 (principal values −3.06, −3.06 and −2.53).", "Where the gap without exact exchange is narrow or closed, as it is here, HSE06's electronic permittivity can be far off.", "Spin–orbit coupling may invert the bands, and these values, which leave it out, could then be far off."]}, "run_times": {"this_property": ["HSE06 single point (8 atoms, 36 k-points): 37 s on 16 vCPUs (AMD EPYC).", "HSE06 DFPT permittivity and Born charges with their ground state (8 atoms, 36 k-points): 9.9 min on 16 vCPUs (AMD EPYC).", "Together these used 2.8 vCPU-hours."]}}